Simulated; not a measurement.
{"formula": "Cs2Pt3Se4", "space_group": "Fmmm", "property": "band gap under pressure", "method": {"name": "r²SCAN+rVV10, from cells of slightly less and more volume with the shape and atoms relaxed, at 0 K", "program": "dft", "known_error": "In our tests of r²SCAN on nine mostly stiff crystals without moments, the gap's dE/d ln V was on average 1.0 eV from the measured one and its dE/dP 7 meV per GPa, though a soft crystal's error per GPa can be many times that."}, "notes": ["The slopes leave out spin–orbit coupling, which can change them.", "The remaining notes are on the crystal's structure and ground state.", "The gap in r²SCAN+rVV10 is typically 20 to 30% too narrow, by our tests."], "values": {"gap_slope_with_pressure_meV_per_GPa": -47.1, "gap_slope_with_log_volume_eV": 1.12, "least_direct_gap_slope_with_log_volume_eV": 2.39, "hydrostatic_bulk_modulus_GPa": 23.8}, "structure": {"cell": {"a": 6.613, "b": 11.379, "c": 13.627}, "sites": [["Cs", "8i", 0, 0, 0.3525], ["Pt", "4a", 0, 0, 0], ["Pt", "8e", 0.25, 0.25, 0], ["Se", "16m", 0, 0.1674, 0.1157]], "relaxed_in": "r²SCAN+rVV10", "starting_structure": "a calculated one from the Materials Project"}, "ground_state": {"method": "r²SCAN+rVV10", "program": "dft", "energy_above_hull_meV_per_atom": 0, "band_gap_eV": 1.44, "band_gap_with_spin_orbit_eV": 1.42, "magnetic_order": "none"}, "notes_on_the_results": {"notes": ["With 2% less and more volume (steps of 0.02 in ln V), and the shape and atoms relaxed, the pressure changes by +0.52 and −0.44 GPa, which is a bulk modulus of 23.8 GPa. Each 1% of volume changes a by 0.18%, b by 0.08% and c by 0.74%.", "The r²SCAN+rVV10 gap changes by −23 meV when squeezed and by +21 meV when stretched, so dE/d ln V is 1.12 eV and dE/dP is −47.1 meV per GPa.", "The least direct gap changes by −50 meV when squeezed and by +46 meV when stretched, so its dE/d ln V is 2.39 eV and its dE/dP is −100.3 meV per GPa."]}, "run_times": {"this_property": ["r²SCAN+rVV10 relaxation in a fixed cell, 6 runs (9 atoms, 189 k-points): from 8 s (1 step) to 56 s (4 steps) on 16 vCPUs (AMD EPYC), summing to 2.1 min.", "r²SCAN+rVV10 single point with band energies, 3 runs (9 atoms, bands at 51 k-points): from 22 s (45 k-points) to 22 s (32 k-points) on 4 vCPUs (AMD EPYC), summing to 66 s.", "Together these used 39 vCPU-minutes."]}}